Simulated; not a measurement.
{"formula": "SrCaGa2Sn2", "space_group": "P6_3/mmc", "property": "Bader charges", "method": {"name": "r²SCAN, with Bader's analysis of the density", "program": "our DFT code", "known_error": "In our tests on over 100 crystals, our DFT code's and VASP's mean charges of an element differed by 0.01 e in the median, and by about 0.3 e at most, in perchlorates, where our DFT code's match a calculation with all the electrons."}, "notes": ["A Bader charge is not an oxidation state: in a salt it's usually smaller, and in an alloy it also counts how the atoms share the space.", "Our own script averages the atoms' charges, and gives any maximum of the density on a bond between two like atoms of a non-metal or metalloid to those atoms.", "Electrons between the atoms, as in an electride, count as an atom's unless the density has a maximum there.", "The values leave out spin–orbit coupling."], "caution": "The crystal's structure or ground state is in some doubt; see the notes after the results.", "structure": {"cell": {"a": 4.5, "c": 18.576}, "sites": [["Sr", "2b", 0, 0, 0.25], ["Ca", "2a", 0, 0, 0], ["Ga", "4f", "1/3", "2/3", 0.1536], ["Sn", "4f", "1/3", "2/3", 0.6089]], "relaxed_in": "r²SCAN", "starting_structure": "a calculated one from the Open Quantum Materials Database"}, "values": {"mean_charges_e": {"Sr": 1.33, "Ca": 1.4, "Ga": -0.46, "Sn": -0.9}, "mean_basin_volumes_Å3": {"Sr": 19.7, "Ca": 16.1, "Ga": 25.1, "Sn": 38.4}}, "ground_state": {"method": "r²SCAN", "program": "our DFT code", "energy_above_hull_meV_per_atom": 47, "magnetic_order": "none"}, "notes_on_the_results": {"notes": ["The remaining notes are on the crystal's structure and ground state.", "The crystal lies 47 meV per atom above another structure of this formula, one from OQMD in space group P6_3/mmc too but with its atoms arranged differently."]}, "run_times": {"this_property": ["Our DFT code, r²SCAN single point with Bader charges (12 atoms, 363 k-points): 31 s on 4 vCPUs (Intel Xeon)."]}}